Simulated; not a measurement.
{"formula": "Cu7P", "space_group": "Fm-3m", "property": "optical response and colour of a metal", "method": {"name": "r²SCAN", "program": "dft", "known_error": "In our tests on 21 metals, its reflectance near 633 nm missed the measured one by 4 percentage points in the median, but by 19 to 28 in copper, TiN and AuAl₂, and in an earlier test by 38 in VN."}, "notes": ["The spectrum is that of independent particles, without local fields or spin–orbit coupling. The free electrons' damping isn't calculated, but taken as 0.1 eV. The transitions between bands are smeared by 0.1 eV, and their lifetimes, which would smooth peaks and dips, are left out.", "A reflectance is a flat surface's at normal incidence, and the colour is that of its mirror reflection in daylight. They and ε are means over polarisations. The film is free-standing and has that mean ε, and the sunlight is AM1.5G. The sphere is far smaller than the wavelength, and a value for a range is a mean over photon energy.", "r²SCAN puts the filled d bands of Cu too high, so any transitions from them begin too low, in a true metal by some tenths of an eV.", "The lowest plasmon is taken as the first energy at which ε₁ rises through zero with an ε₂ under 2, or under 5 if that zero is sharp. The strongest peak of energy loss can lie far higher. Over 8 eV ε₁ often grazes zero, so the plasmon can be many eV wide, and another zero could have counted. Its energy hasn't been tested against measurement."], "structure": {"cell": {"a": 7.185}, "sites": [["Cu", "4a", 0, 0, 0], ["Cu", "24d", 0, 0.25, 0.25], ["P", "4b", 0.5, 0.5, 0.5]], "relaxed_in": "r²SCAN", "starting_structure": "a calculated one from the Alexandria database"}, "values": {"unscreened_plasma_energy_of_free_electrons_eV": 5.52, "lowest_plasmon_eV": 15.05, "interband_onset_eV": null, "reflectance_percent": {"450 nm": 64, "550 nm": 70, "633 nm": 75, "650 nm": 77}, "permittivity_at_633_nm": {"ε1": -16, "ε2": 13}, "interband_ε2": {"0.5 eV": 118, "0.75 eV": 98, "1 eV": 72, "1.25 eV": 46, "1.5 eV": 23, "2 eV": 13, "3 eV": 7.9, "5 eV": 6.2}, "plasmonic_quality_−ε1/ε2_at_633_nm": 1.2, "colour_CIELAB": {"L*": 87, "a*": 1, "b*": 5, "C*": 5}, "sunlight_absorbed_by_an_opaque_piece_percent": 24, "daylight_through_a_10_nm_film_percent": 27, "absorption_of_a_small_sphere_in_water_um2_per_um3": {"400 to 700 nm": 19, "700 to 1350 nm": 2.1}, "mean_interband_ε2_from_800_to_2500_nm": 68}, "ground_state": {"method": "r²SCAN", "program": "dft", "energy_above_hull_meV_per_atom": 74, "magnetic_order": "none"}, "notes_on_the_results": {"notes": ["With the transitions between bands, the lowest plasmon lies at 15.05 eV, where the mean ε₁ rises through zero and ε₂, with the free electrons' part, is 1.2.", "The mean ε₂ of the transitions between bands is already over 1 at 0.3 eV, the lowest energy that is looked at, so no onset is given. A clear window, in which it stays under 1 just above the plasmon, is looked for only where the plasmon lies under 5 eV.", "The absorption of a small sphere of it in water has no strong, clear peak between 0.5 and 5 eV, but rises to 70 μm² per μm³ by 5 eV. The sphere's plasmon needs ε₁ near −3.5 and a small ε₂."]}, "run_times": {"this_property": ["r²SCAN single point with independent-particle optics (8 atoms, 9×9×9 k-mesh, 101 bands, k·p interpolation between the k-points): 36 s on 4 vCPUs (AMD EPYC)."]}}